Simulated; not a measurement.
{"formula": "FeIr3Al2", "space_group": "P4/mmm", "property": "magnetocrystalline anisotropy and orbital moments", "method": {"name": "r²SCAN with spin–orbit coupling, in the projected form, by second variation, summed by tetrahedra", "program": "dft", "known_error": "On 20 ferromagnetic metals in our tests, given their measured structures and orders, it had the measured easy direction for 16 and the anisotropy constant within a factor of two for 10, but another order can reverse its sign. r²SCAN has no unique form for spins that can tilt. On 60 random magnets with small cells, in the DFT code but with smearing, older PAW data and coarser k-meshes, the spin–orbit part in its multicollinear form, which we trust less, differed from the projected form's by a median of 21%, and had the other sign for 6. In the projected form, second variation came within 10% of self-consistent runs for 56 of the 58 of those that had both."}, "notes": ["The anisotropy field is 2K/M, the magnetic hardness is √(K/μ₀M²), and the bound on the energy product is for a coercivity as large as that field.", "With so heavy an element, second variation can be a third off a self-consistent result.", "The anisotropy is for 0 K, and includes the dipolar energy. We haven't tested the orbital moments against measurements.", "An element's sites are numbered as they come in the structure.", "The remaining notes are on the crystal's structure and ground state.", "r²SCAN puts the magnetic metals Cr, Fe and Co too low in energy beside many of their compounds, so one that has been made can seem unstable, most of all where that element is among its competing phases.", "r²SCAN can give a metal moments that are too large, or that the real one lacks, and can choose the wrong order."], "structure": {"cell": {"a": 2.99, "c": 9.036}, "sites": [["Fe", "1a", 0, 0, 0], ["Ir", "1d", 0.5, 0.5, 0.5], ["Ir", "2h", 0.5, 0.5, 0.1698], ["Al", "2g", 0, 0, 0.3325]], "relaxed_in": "r²SCAN", "starting_structure": "a calculated one from the Alexandria database"}, "values": {"anisotropy_constant_MJ_per_m3": 2.28, "anisotropy_energy_meV_per_magnetic_atom": 1.2, "easy_axis": "c", "direction_is_clear_of_the_k_point_error": true, "anisotropy_field_T": 9.1, "magnetic_hardness_parameter": 2.7, "bound_on_the_energy_product_kJ_per_m3": 79, "spin_magnetisation_T": 0.63, "orbital_moments_μB": {"spins along c": {"Fe": 0.065, "Ir1": 0.005, "Ir2": 0.057}, "spins along a": {"Fe": 0.079, "Ir1": -0.002, "Ir2": 0.057}}}, "ground_state": {"method": "r²SCAN", "program": "dft", "energy_above_hull_meV_per_atom": 15, "magnetic_order": "ferromagnetic"}, "notes_on_the_results": {"notes": ["Spin–orbit coupling is added to the collinear state by second variation. In r²SCAN the spin moments within atomic spheres are Fe 3.40, Ir1 0.03, Ir2 0.49 μB. The magnetic atoms are taken to be those of Fe.", "The easy axis is c. Spins at right angles to it, along a, cost 1.15 meV per magnetic atom more, so K = 2.28 MJ/m³, to within about 0.12 from the k-points and how they are summed.", "In meV per magnetic atom, the energy along a less that along c is made of +1.30 from spin–orbit coupling in second variation with smearing, −0.04 from removing the smearing and −0.11 from the dipolar fields between the atoms (without a sample's shape). Half the change in each element's spin–orbit energy is Fe −0.17, Ir +1.73, Al +0.01. That splits what two elements cause together equally between them, and would add up to the first part if second order were exact.", "Orbital moments are means over a site's atoms, projected on orthogonalised (Löwdin) atomic orbitals, in second variation, and positive where parallel to the atom's spin.", "The dipolar part is summed over the spin density of the run without spin–orbit coupling. It leaves out each atom's field on itself, taking an atom to be all the points that lie nearest to it.", "In its projected form, r²SCAN sees the spin density only along the direction that is being tested, so a tilt of the spins away from that direction has no exchange field.", "The finest k-mesh has 13,122 points. The directions' energies are summed on it by tetrahedra, which have no smearing but converge more slowly with the k-mesh. The density, the spin and orbital moments and the elements' shares have a Gaussian smearing of 0.1 eV. The PAW data and the cutoff, of 627 eV, are the defaults of the DFT code."]}, "run_times": {"this_property": ["r²SCAN single point (6 atoms, 486 k-points, spin-polarised): 17 s on 4 vCPUs (Intel Xeon).", "NumPy and SciPy, dipolar sum over the spin density: 4 s on 4 vCPUs (Intel Xeon).", "r²SCAN single point with force-theorem magnetic anisotropy, continued from the converged state, 2 runs (6 atoms, 486 k-points, spin-polarised): 2.1 min (3,888-point k-mesh for the non-self-consistent bands) and 3.6 min (13,122-point k-mesh for the non-self-consistent bands) on 4 vCPUs (Intel Xeon).", "Together these used 24 vCPU-minutes."]}}